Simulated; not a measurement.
{"series": "Ions by the loss of I from BMe₃₋ₙIₙ, in the gas", "what_changes": "the number of Me ligands that I replaces, n", "about": "These values are gathered from the members' own records, and the series may have further members that aren't given here. A pair of members is compared in the methods that have both. The methods disagree on it if two put it in opposite orders, each by more than any stated margin, and it's otherwise too close to tell if one is within that margin. Signs are counted likewise. A percentage is null where the mean size is within the margin. Agreement between methods doesn't show that they're right.", "quantities": [{"quantity": "the threshold at 0 K of dissociative attachment, with the electron on what is lost, in eV", "methods_and_checks": ["A threshold is the least energy that an electron has to bring for the parts at rest, with no barrier or resonance calculated, and a negative one means that the step gives out energy. Single points in PySCF, in a triple-zeta basis with diffuse functions (quadruple zeta for CCSD(T)), on ωB97X-D3(BJ) structures, with a shared spin–orbit shift and, unless the value is vertical, zero-point energy. A member may never have been made. Each ion has the lowest form that any start reached. Other isomers weren't searched for, and may lie lower. Thresholds of attachment aren't checked against measurements."], "members": [{"member": "e⁻ + BMe2I → BMe2 + I⁻", "ωB97M-V": 0.76, "PBE0-D3(BJ)": 0.72, "r²SCAN-D4": 0.58, "B2GP-PLYP-D3(BJ)": 0.74, "CCSD(T)": 0.72}, {"member": "e⁻ + BMeI2 → BMeI + I⁻", "ωB97M-V": 0.57, "PBE0-D3(BJ)": 0.53, "r²SCAN-D4": 0.38, "B2GP-PLYP-D3(BJ)": 0.57, "CCSD(T)": 0.5}], "agreement": {"margin": 0.05, "all methods": {"on_each_member's_sign": {"agree": 2, "disagree": 0}, "on_each_pair's_order": {"agree": 1, "disagree": 0}}, "PBE0-D3(BJ) against ωB97M-V": {"on_each_member's_sign": {"agree": 2, "disagree": 0}, "on_each_pair's_order": {"agree": 1, "disagree": 0}, "mean_difference": -0.04, "mean_absolute_difference_as_percent_of_the_mean_size": 6.0, "mean_absolute_difference_in_changes_between_members_as_percent_of_their_mean_size": 0.0}, "r²SCAN-D4 against ωB97M-V": {"on_each_member's_sign": {"agree": 2, "disagree": 0}, "on_each_pair's_order": {"agree": 1, "disagree": 0}, "mean_difference": -0.185, "mean_absolute_difference_as_percent_of_the_mean_size": 27.8, "mean_absolute_difference_in_changes_between_members_as_percent_of_their_mean_size": 5.3}, "B2GP-PLYP-D3(BJ) against ωB97M-V": {"on_each_member's_sign": {"agree": 2, "disagree": 0}, "on_each_pair's_order": {"agree": 1, "disagree": 0}, "mean_difference": -0.01, "mean_absolute_difference_as_percent_of_the_mean_size": 1.5, "mean_absolute_difference_in_changes_between_members_as_percent_of_their_mean_size": 10.5}, "CCSD(T) against ωB97M-V": {"on_each_member's_sign": {"agree": 2, "disagree": 0}, "on_each_pair's_order": {"agree": 1, "disagree": 0}, "mean_difference": -0.055, "mean_absolute_difference_as_percent_of_the_mean_size": 8.3, "mean_absolute_difference_in_changes_between_members_as_percent_of_their_mean_size": 15.8}}}, {"quantity": "the threshold at 0 K of dissociative ionisation, in eV", "methods_and_checks": ["A threshold is the least energy that an electron has to bring for the parts at rest, with no barrier or resonance calculated, and a negative one means that the step gives out energy. Single points in PySCF, in a triple-zeta basis with diffuse functions (quadruple zeta for CCSD(T)), on ωB97X-D3(BJ) structures, with a shared spin–orbit shift and, unless the value is vertical, zero-point energy. A member may never have been made. Each ion has the lowest form that any start reached. Other isomers weren't searched for, and may lie lower. The check that follows covers only the members that are marked as within it. On 16 measured thresholds of dissociative ionisation (of halomethanes, three hydrides and three carbonyls), ωB97M-V is off by a mean of 0.25 eV (2.1%), which passes the limit of 3% that was set beforehand, as do its trends."], "members": [{"member": "e⁻ + BMe2I → BMe2⁺ + I + 2 e⁻", "ωB97M-V": 9.55, "PBE0-D3(BJ)": 9.76, "r²SCAN-D4": 9.7, "B2GP-PLYP-D3(BJ)": 9.65, "CCSD(T)": 9.72}, {"member": "e⁻ + BMeI2 → BMeI⁺ + I + 2 e⁻", "ωB97M-V": 9.9, "PBE0-D3(BJ)": 10.08, "r²SCAN-D4": 10.0, "B2GP-PLYP-D3(BJ)": 9.94, "CCSD(T)": 9.96}], "agreement": {"margin": 0.05, "all methods": {"on_each_member's_sign": {"agree": 2, "disagree": 0}, "on_each_pair's_order": {"agree": 1, "disagree": 0}}, "PBE0-D3(BJ) against ωB97M-V": {"on_each_member's_sign": {"agree": 2, "disagree": 0}, "on_each_pair's_order": {"agree": 1, "disagree": 0}, "mean_difference": 0.195, "mean_absolute_difference_as_percent_of_the_mean_size": 2.0, "mean_absolute_difference_in_changes_between_members_as_percent_of_their_mean_size": 8.6}, "r²SCAN-D4 against ωB97M-V": {"on_each_member's_sign": {"agree": 2, "disagree": 0}, "on_each_pair's_order": {"agree": 1, "disagree": 0}, "mean_difference": 0.125, "mean_absolute_difference_as_percent_of_the_mean_size": 1.3, "mean_absolute_difference_in_changes_between_members_as_percent_of_their_mean_size": 14.3}, "B2GP-PLYP-D3(BJ) against ωB97M-V": {"on_each_member's_sign": {"agree": 2, "disagree": 0}, "on_each_pair's_order": {"agree": 1, "disagree": 0}, "mean_difference": 0.07, "mean_absolute_difference_as_percent_of_the_mean_size": 0.7, "mean_absolute_difference_in_changes_between_members_as_percent_of_their_mean_size": 17.1}, "CCSD(T) against ωB97M-V": {"on_each_member's_sign": {"agree": 2, "disagree": 0}, "on_each_pair's_order": {"agree": 1, "disagree": 0}, "mean_difference": 0.115, "mean_absolute_difference_as_percent_of_the_mean_size": 1.2, "mean_absolute_difference_in_changes_between_members_as_percent_of_their_mean_size": 31.4}}}, {"quantity": "the threshold at 0 K of dissociative attachment, with the electron on what remains, in eV", "methods_and_checks": ["A threshold is the least energy that an electron has to bring for the parts at rest, with no barrier or resonance calculated, and a negative one means that the step gives out energy. Single points in PySCF, in a triple-zeta basis with diffuse functions (quadruple zeta for CCSD(T)), on ωB97X-D3(BJ) structures, with a shared spin–orbit shift and, unless the value is vertical, zero-point energy. A member may never have been made. Each ion has the lowest form that any start reached. Other isomers weren't searched for, and may lie lower. Thresholds of attachment aren't checked against measurements."], "members": [{"member": "e⁻ + BMe2I → BMe2⁻ + I", "ωB97M-V": 3.63, "PBE0-D3(BJ)": 3.8, "r²SCAN-D4": 3.74, "B2GP-PLYP-D3(BJ)": 3.7, "CCSD(T)": 3.49}, {"member": "e⁻ + BMeI2 → BMeI⁻ + I", "ωB97M-V": 2.38, "PBE0-D3(BJ)": 2.66, "r²SCAN-D4": 2.61, "B2GP-PLYP-D3(BJ)": 2.58, "CCSD(T)": 2.32}], "agreement": {"margin": 0.05, "all methods": {"on_each_member's_sign": {"agree": 2, "disagree": 0}, "on_each_pair's_order": {"agree": 1, "disagree": 0}}, "PBE0-D3(BJ) against ωB97M-V": {"on_each_member's_sign": {"agree": 2, "disagree": 0}, "on_each_pair's_order": {"agree": 1, "disagree": 0}, "mean_difference": 0.225, "mean_absolute_difference_as_percent_of_the_mean_size": 7.5, "mean_absolute_difference_in_changes_between_members_as_percent_of_their_mean_size": 8.8}, "r²SCAN-D4 against ωB97M-V": {"on_each_member's_sign": {"agree": 2, "disagree": 0}, "on_each_pair's_order": {"agree": 1, "disagree": 0}, "mean_difference": 0.17, "mean_absolute_difference_as_percent_of_the_mean_size": 5.7, "mean_absolute_difference_in_changes_between_members_as_percent_of_their_mean_size": 9.6}, "B2GP-PLYP-D3(BJ) against ωB97M-V": {"on_each_member's_sign": {"agree": 2, "disagree": 0}, "on_each_pair's_order": {"agree": 1, "disagree": 0}, "mean_difference": 0.135, "mean_absolute_difference_as_percent_of_the_mean_size": 4.5, "mean_absolute_difference_in_changes_between_members_as_percent_of_their_mean_size": 10.4}, "CCSD(T) against ωB97M-V": {"on_each_member's_sign": {"agree": 2, "disagree": 0}, "on_each_pair's_order": {"agree": 1, "disagree": 0}, "mean_difference": -0.1, "mean_absolute_difference_as_percent_of_the_mean_size": 3.3, "mean_absolute_difference_in_changes_between_members_as_percent_of_their_mean_size": 6.4}}}]}